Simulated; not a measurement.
{"formula": "Co(IO3)2", "space_group": "P2_1", "property": "lattice thermal conductivity", "of": {"temperature_K": 300}, "method": {"name": "the phonons' Boltzmann equation with three-phonon, four-phonon and isotope scattering but none by spins, and wave-like tunnelling between branches, on forces from r²SCAN", "program": "The DFT code, phono3py 4.13 and FourPhonon 1.3, with our own scripts for the force constants", "known_error": "In our test of r²SCAN near 300 K on 44 crystals that are bonded in three dimensions, it lay typically 13% above single crystals' measured values and 50% above polycrystals', and one in ten was off by a factor of 2. None of those was a metal or a magnet, or held hydrogen."}, "notes": ["The crystal is taken as perfectly ordered, and any mixing of its elements on one kind of site, as in a solid solution, would usually lower the conductivity, and greatly if their masses differ widely.", "The conductivity is a mean over directions, for the perfect lattice as it is at 0 K, whether or not that survives to this temperature.", "The force constants were fitted to the forces in 142 randomly displaced supercells, with Born charges found by perturbation theory with PBEsol+U, on the crystal as relaxed in that, with a U of 3.32 eV on Co.", "The forces are those of the ferromagnetic state that was calculated, at 0 K. Heat that the spins carry is left out, and so is their scattering of phonons. That scattering would lower the lattice's part, above all where the spins are disordered. In our test at 300 K, MnF₂, MnO and MnTe, and NiO and Fe₂O₃ with a U, came out at 0.7 to 1.4 times their measured conductivities, but Cr₂O₃ at 3.4 times.", "The strongest bonds set the cubic forces' share, which says little of a loosely held atom.", "The carriers' medians are weighted by the heat that each mode carries, and that of the free path needn't be the product of the other two. These medians follow whichever modes still carry the heat, so more scattering can raise them.", "Branches are counted from the lowest at each wavevector.", "The phonons' mesh has 405 wavevectors, and a listed mode's share of the heat is that of all its equivalent wavevectors together. The modes nearest Γ also stand for the longer waves that the mesh misses, so their shares, and those of the lowest frequencies, depend on the mesh.", "Tunnelling between branches is in the conductivity, and is left out of the shares of the heat and of the medians.", "An element's sites are numbered in the order in which the structure lists them.", "The heat capacity and the diffusivity too are the vibrations' alone.", "Wavevectors q are in the reciprocal axes of the conventional cell.", "The values leave out spin–orbit coupling.", "The remaining notes are on the crystal's structure and ground state.", "r²SCAN can choose the wrong magnetic order, or give one to a crystal that really has none."], "caution": "The crystal's structure or ground state is in some doubt; see the notes after the results.", "structure": {"cell": {"a": 5.505, "b": 5.097, "c": 9.442, "beta": 90.24}, "sites": [["Co", "2a", 0.2333, 0, 0.246], ["I", "2a", 0.2613, 0.4339, 0.5677], ["I", "2a", 0.2678, 0.9118, 0.9009], ["O", "2a", 0.0164, 0.7681, 0.376], ["O", "2a", 0.088, 0.7144, 0.7772], ["O", "2a", 0.1489, 0.7866, 0.0678], ["O", "2a", 0.3384, 0.2192, 0.4198], ["O", "2a", 0.4491, 0.2245, 0.1047], ["O", "2a", 0.4663, 0.2817, 0.6964]], "relaxed_in": "r²SCAN", "starting_structure": "a calculated one from the Materials Project"}, "values": {"conductivity_W_per_m_K": 2.2, "conductivity_by_axis_W_per_m_K": {"a": 2.6, "b": 1.5, "c": 2.4}, "isotopically_pure_conductivity_W_per_m_K": 2.2, "conductivity_in_100_nm_grains_W_per_m_K": 1.7, "conductivity_by_axis_within_one_100_nm_grain_W_per_m_K": {"a": 2.0, "b": 1.1, "c": 1.9}, "frequency_below_which_heat_is_carried_in_100_nm_grains_cm-1": {"50%": 47, "90%": 121}, "percent_of_heat_by_the_lowest_three_branches_in_100_nm_grains": 68, "lattice_thermal_diffusivity_mm2_per_s": 0.98, "isochoric_heat_capacity_MJ_per_m3_K": 2.21, "heat_carriers": {"median_free_path_nm": 21, "median_speed_km_per_s": 2.2, "median_lifetime_ps": 8.9, "percent_of_heat_capacity_that_carries_half_the_heat": 0.87}, "frequency_below_which_heat_is_carried_cm-1": {"50%": 41, "90%": 101}, "percent_of_heat_by_frequency_cm-1": {"0 to 20": 13, "20 to 40": 35, "40 to 60": 24, "60 to 80": 13, "80 to 100": 5, "100 to 120": 2, "120 to 140": 1, "140 to 160": 1, "over 160": 5}, "percent_of_heat_by_branch": {"1": 28, "2": 22, "3": 24, "4": 6, "5": 5, "6": 2, "7 to 54": 12}, "modes_that_carry_the_most_heat": [{"branch": 3, "at": "q = (0, 1/9, 0)", "equivalent_wavevectors": 2, "frequency_cm-1": 21, "speed_km_per_s": 2.9, "lifetime_ps": 50, "percent_of_heat": 3.2}, {"branch": 3, "at": "q = (0, 0, 1/5)", "equivalent_wavevectors": 2, "frequency_cm-1": 30, "speed_km_per_s": 4.2, "lifetime_ps": 20, "percent_of_heat": 2.8}, {"branch": 3, "at": "q = (1/9, 0, 0)", "equivalent_wavevectors": 2, "frequency_cm-1": 29, "speed_km_per_s": 4.2, "lifetime_ps": 21, "percent_of_heat": 2.7}, {"branch": 3, "at": "q = (1/9, 1/9, 0)", "equivalent_wavevectors": 4, "frequency_cm-1": 40, "speed_km_per_s": 3.9, "lifetime_ps": 13, "percent_of_heat": 2.7}, {"branch": 3, "at": "q = (0, 1/9, 1/5)", "equivalent_wavevectors": 4, "frequency_cm-1": 44, "speed_km_per_s": 4.1, "lifetime_ps": 12, "percent_of_heat": 2.5}, {"branch": 1, "at": "q = (0, 1/9, 1/5)", "equivalent_wavevectors": 4, "frequency_cm-1": 14, "speed_km_per_s": 2.1, "lifetime_ps": 31, "percent_of_heat": 1.9}, {"branch": 1, "at": "q = (1/9, 0, 0)", "equivalent_wavevectors": 2, "frequency_cm-1": 15, "speed_km_per_s": 2.4, "lifetime_ps": 40, "percent_of_heat": 1.7}, {"branch": 2, "at": "q = (0, 0, 1/5)", "equivalent_wavevectors": 2, "frequency_cm-1": 19, "speed_km_per_s": 2.5, "lifetime_ps": 34, "percent_of_heat": 1.7}], "heat_capacity_weighted_anharmonic_linewidth_percent_of_frequency": 2.7, "cubic_forces_at_classical_thermal_displacements_percent_of_harmonic": 17, "four_phonon_percent_of_heat_carrying_phonons_scattering": 9, "tunnelling_percent_of_conductivity": 13}, "ground_state": {"method": "r²SCAN", "program": "dft", "energy_above_hull_meV_per_atom": 17, "magnetic_order": "ferromagnetic"}, "notes_on_the_results": {"notes": ["The conductivity would be 9% higher without four-phonon scattering, and 1% lower in the relaxation-time approximation.", "Our own correction for the longest sound waves, which phono3py's mesh samples poorly, gives 13% of the conductivity.", "The grains' walls are taken to scatter every phonon. The conductivity in grains includes 0.28 W/(m K) of tunnelling, which was calculated again with the walls' scattering added to the modes' widths. The values by axis within one grain include tunnelling.", "Tunnelling isn't calculated again for the mean values without four-phonon scattering and with one isotope of each element, but is held at 0.27 W/(m K).", "By the fitted force constants, the lowest optical mode at Γ is 64 cm⁻¹, with 64% of its kinetic energy on I (38% on I1 and 26% on I2) and 33% on O (15% on O4); and the lowest mode of the waves that double the cell, at q = (0, 0, 1/2), is 36 cm⁻¹, moving the atoms mostly along a, with 59% of its kinetic energy on I (44% on I1 and 14% on I2), 24% on O and 17% on Co. Under 40 cm⁻¹ the fit can be off by tens of cm⁻¹, and can hide a weak instability. A mode can be low because its atoms are heavy, so these shares needn't show which atom is held most loosely.", "A separate calculation of its harmonic spectrum, by frozen waves, found no imaginary mode at its own wavevectors.", "The remaining notes are on the crystal's structure and ground state.", "Without a U, the gap in r²SCAN of a compound with moments on an open d shell can be several times too narrow."]}, "run_times": {"this_property": ["Drawing of randomly displaced supercells: 3 s on 4 vCPUs (AMD EPYC).", "r²SCAN single point, 146 runs (spin-polarised): from 28 s (54 atoms, 8 k-points) to 2.9 min (90 atoms, 8 k-points) on 16 vCPUs (AMD EPYC), summing to 3.4 h.", "PBEsol+U single point, 4 runs (18 atoms, spin-polarised): from 14 s (24 k-points, light settings) to 33 s (36 k-points) on 4 vCPUs (AMD EPYC), summing to 85 s.", "PBEsol+U single point (18 atoms, 150 k-points, spin-polarised): 22 s on 16 vCPUs (AMD EPYC).", "PBEsol+U search for the lowest filling of the orbitals, 2 runs (18 atoms, 12 k-points, spin-polarised, light settings): 16 s to 3.0 min each on 4 vCPUs (AMD EPYC).", "PBEsol+U relaxation (18 atoms, 36 k-points, spin-polarised, 8 steps): 30 s on 16 vCPUs (AMD EPYC).", "PBEsol+U single point with band energies, 3 runs (18 atoms, 150 k-points, spin-polarised): from 23 s (bands at 9 k-points) to 36 s (bands at 93 k-points) on 16 vCPUs (AMD EPYC), summing to 90 s.", "PBEsol+U DFPT permittivity and Born charges with their ground state (18 atoms, 60 k-points, 144-point k-mesh for the field's response in a reduced basis, spin-polarised): 4.5 min on 16 vCPUs (AMD EPYC).", "phono3py and FourPhonon, phonon Boltzmann transport with three-phonon scattering and randomly sampled four-phonon processes, after a fit of force constants to given forces (18 atoms, 405 three-phonon q-points): 11 min on 16 vCPUs (AMD EPYC).", "Together these used 60 vCPU-hours."]}}